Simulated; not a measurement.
{"formula": "NbO2", "space_group": "P2_1/c", "property": "Seebeck coefficient against doping and temperature", "of": {"carriers": "holes"}, "method": {"name": "Boltzmann equation at a constant relaxation time, on HSE06's bands with spin–orbit coupling, as our own script fitted them to its levels and r²SCAN's", "program": "The DFT code and BoltzTraP2 26.3.1", "known_error": "In our tests on 16 doped crystals with gaps under 1 eV in r²SCAN, it missed 66 measured coefficients by 20 μV/K in the median, and nine in ten by under 70."}, "notes": ["BoltzTraP2 interpolated the bands from 343 k-points that symmetry leaves distinct, and misses further points near the edges by about 1 meV.", "Each mass is that of one parabolic band with as many holes and the same conductivity or Seebeck coefficient. Those are of the holes alone, and count the undoped crystal's own among them.", "The values without an axis are for grains of all orientations side by side. In so low a symmetry the axes are the conductivity's principal ones, which are found anew at each doping and temperature.", "While one sign of carrier conducts, the coefficient depends on how the relaxation time changes with energy, and not on its length. The second set of values has scattering in proportion to the density of states, which in doped crystals missed measurements by more, nearly always falling short, and sometimes had the wrong sign.", "Doping only moves the Fermi level in the static crystal's bands, which is crude at 10²¹ per cm³. Phonon drag and polarons are left out, and whether the crystal can be so doped or so heated isn't calculated."], "caution": "Some of these results are doubtful; see the notes after them.", "values": {"net_doping_per_cm3": [1e+18, 1e+19, 1e+20, 1e+21], "seebeck_coefficient_microvolt_per_K": {"300 K": [682, 484, 290, 124], "600 K": [756, 577, 380, 189], "900 K": [-301, 368, 409, 214]}, "seebeck_coefficient_with_scattering_by_density_of_states_microvolt_per_K": {"300 K": [603, 405, 211, 49], "600 K": [684, 521, 326, 149], "900 K": [-457, 191, 402, 227]}, "seebeck_coefficient_by_axis_microvolt_per_K": {"best conducting": {"300 K": [680, 482, 288, 128], "600 K": [770, 584, 387, 198], "900 K": [-230, 442, 417, 222]}, "second": {"300 K": [725, 527, 331, 134], "600 K": [732, 575, 376, 174], "900 K": [-386, 191, 394, 200]}, "third": {"300 K": [645, 447, 252, 82], "600 K": [709, 534, 337, 145], "900 K": [-426, 241, 372, 181]}}, "conductivity_over_relaxation_time_1e18_per_ohm_m_s": {"300 K": [0.0087, 0.087, 0.84, 6.4], "600 K": [0.0053, 0.052, 0.51, 4.5], "900 K": [0.041, 0.049, 0.38, 3.5]}, "conductivity_over_relaxation_time_by_axis_1e18_per_ohm_m_s": {"best conducting": {"300 K": [0.018, 0.18, 1.7, 13], "600 K": [0.011, 0.11, 1.1, 9.7], "900 K": [0.071, 0.1, 0.83, 7.8]}, "second": {"300 K": [0.0043, 0.043, 0.43, 3.8], "600 K": [0.0031, 0.031, 0.3, 2.6], "900 K": [0.037, 0.032, 0.22, 1.9]}, "third": {"300 K": [0.0039, 0.039, 0.36, 2.1], "600 K": [0.0017, 0.017, 0.16, 1.3], "900 K": [0.015, 0.014, 0.1, 0.85]}}, "undoped_seebeck_coefficient_microvolt_per_K": {"600 K": -493, "900 K": -390}, "undoped_seebeck_coefficient_with_scattering_by_density_of_states_microvolt_per_K": {"600 K": -687, "900 K": -506}, "undoped_seebeck_coefficient_by_axis_microvolt_per_K": {"best conducting": {"600 K": -467, "900 K": -342}, "second": {"600 K": -505, "900 K": -436}, "third": {"600 K": -576, "900 K": -489}}, "undoped_conductivity_over_relaxation_time_1e18_per_ohm_m_s": {"600 K": 0.0012, "900 K": 0.045}, "undoped_conductivity_over_relaxation_time_by_axis_1e18_per_ohm_m_s": {"best conducting": {"600 K": 0.0021, "900 K": 0.077}, "second": {"600 K": 0.0011, "900 K": 0.042}, "third": {"600 K": 0.00047, "900 K": 0.017}}, "undoped_carriers_of_each_sign_per_cm3": {"600 K": 5.6e+16, "900 K": 2.4e+18}, "fermi_level_below_the_valence_band_top_eV": {"300 K": [-0.14, -0.08, -0.02, 0.06], "600 K": [-0.36, -0.24, -0.12, 0.01], "900 K": [-0.51, -0.41, -0.23, -0.04]}, "conductivity_mass_in_electron_masses": {"300 K": [3.2, 3.2, 3.4, 4.4], "600 K": [5.4, 5.4, 5.5, 6.2], "900 K": [7.3, 7.3, 7.4, 8.0]}, "seebeck_mass_in_electron_masses": {"300 K": [4.3, 4.3, 4.4, 4.7], "600 K": [4.4, 4.4, 4.4, 4.3], "900 K": [3.8, 3.8, 3.8, 3.6]}, "highest_power_factor_over_relaxation_time_1e10_W_per_m_K2_s": {"300 K": 10, "600 K": 16, "900 K": 16}, "doping_at_that_power_factor_per_cm3": {"300 K": 6e+20, "600 K": 1e+21, "900 K": 1e+21}, "seebeck_coefficient_at_that_power_factor_microvolt_per_K": {"300 K": 158, "600 K": 189, "900 K": 214}, "gap_of_these_bands_eV": 0.99}, "structure": {"cell": {"a": 5.663, "b": 5.284, "c": 9.724, "beta": 93.97}, "sites": [["Nb", "4e", 0.1252, 0.0908, 0.3745], ["Nb", "4e", 0.3751, 0.6614, 0.3697], ["O", "4e", 0.1078, 0.0347, 0.7721], ["O", "4e", 0.1537, 0.694, 0.0101], ["O", "4e", 0.3604, 0.1974, 0.9884], ["O", "4e", 0.4168, 0.5184, 0.7669]], "relaxed_in": "r²SCAN", "starting_structure": "a guess, made by putting other elements into another crystal's structure, and relaxing or resizing it with learned potentials"}, "ground_state": {"method": "r²SCAN", "program": "dft", "energy_above_hull_meV_per_atom": 38, "magnetic_order": "none"}, "notes_on_the_results": {"notes": ["The bands are r²SCAN's, corrected by a fit to HSE06's own levels at 62 k-points. Near the edges the fit misses a point that is left out of it by about 17 meV, on average.", "The bands have a gap of 0.99 eV, against a gap of 0.37 eV in r²SCAN with spin–orbit coupling. HSE06 was made self-consistent on a thin k-mesh, which can widen a narrow gap by about 0.05 eV.", "Within 0.3 eV of their top, the valence bands have maxima at the zone-boundary point k = (0.5, 0, 0) (one valley) and at the zone-boundary point k = (0.5, 0.5, 0) (one valley, 0.11 eV lower). Here k is in the reciprocal axes of the conventional cell. Near the valence band's top the fit misses one of HSE06's own levels by 28 meV, so a valley there may be only the fit's, and the holes' masses and coefficients may be well off. Valleys with a barrier of under 15 meV between them count as one.", "The undoped crystal's own electrons and holes change the coefficient by 10 μV/K or more up to 10¹⁸ per cm³ at 600 K and up to 10¹⁹ at 900 K, and the second set's often at heavier doping and lower temperature too. Those values, of which some even have their sign reversed, hang on the gap, and on giving electrons and holes the same relaxation time.", "The undoped values hang on the gap, and the coefficient above all on the assumption that electrons and holes have the same relaxation time. At 600 K they hold only for a perfect crystal, since a real one's defects can outnumber so few carriers. At 300 K the gap is too wide for the sums to give them.", "The highest power factor is sought among the dopings of 10¹⁷ to 10²¹ per cm³ that give the coefficient the carriers' own sign, and leave the Fermi level within 0.5 eV of the gap. At 600 and 900 K it is still rising at one of those limits.", "The remaining notes are on the crystal's structure and ground state.", "The crystal lies 38 meV per atom above another structure of this formula, one from the Materials Project in space group I4_1/a.", "In r²SCAN, a gap as narrow as this crystal's is often half the real one, or less."]}, "run_times": {"this_property": ["r²SCAN+SOC single point with band energies, 10 runs (24 atoms, 60 k-points): from 23 s (bands at 8 k-points) to 51 s (bands at 63 k-points) on 16 vCPUs (AMD EPYC), summing to 6.1 min.", "Gaussian-process model of a hybrid's correction to the bands, 5 runs: 2 to 3 s each on 4 vCPUs (AMD EPYC), summing to 14 s.", "HSE06+SOC single point with band energies, 8 runs (24 atoms, 18 k-points, light settings): from 76 s (bands at 6 k-points) to 1.7 min (bands at 9 k-points) on 32 vCPUs (AMD EPYC), summing to 12 min.", "BoltzTraP2, band interpolation and Boltzmann transport (24 atoms, 11 bands, 343 irreducible k-points): 23 s on 4 vCPUs (AMD EPYC).", "BoltzTraP2, band interpolation and search for valleys (24 atoms, 11 bands, 343 irreducible k-points): 14 s on 4 vCPUs (AMD EPYC).", "Together these used 7.9 vCPU-hours."]}}